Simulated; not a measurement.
{"formula": "BaInF5", "space_group": "Immm", "property": "refractive index and optical absorption", "method": {"name": "r²SCAN by independent particles, moved to HSE06's gap, without excitons, local fields, phonons or spin–orbit coupling", "program": "dft", "known_error": "In our tests on 54 crystals with direct gaps over 1.2 eV, it missed the refractive index measured below the gap by 3% on average, while Abbe numbers were about a quarter too high, and absorption near the edge was often only half the measured."}, "notes": ["The onsets rest on HSE06's gap, which is too narrow in such halides, and leave out excitons, which lower a real edge and so take back part of that error. In our tests on five, that gap lay from 1.5 eV under the measured edge of absorption to 0.3 above it.", "The remaining notes are on the crystal's structure and ground state.", "The gap of a halide in r²SCAN is typically 25 to 35% too narrow, by our tests."], "caution": "The crystal's structure or ground state is in some doubt; see the notes after the results.", "structure": {"cell": {"a": 4.28, "b": 7.23, "c": 9.12}, "sites": [["Ba", "2a", 0, 0, 0], ["In", "2c", 0.5, 0.5, 0], ["F", "2d", 0.5, 0, 0.5], ["F", "4h", 0, 0.2887, 0.5], ["F", "4i", 0, 0, 0.2775]], "relaxed_in": "r²SCAN", "starting_structure": "a calculated one from the Alexandria database"}, "values": {"refractive_index_at_long_wavelengths": 1.41, "electronic_permittivity": 2.0, "refractive_index_at_589_nm": 1.42, "refractive_index_at_589_nm_by_polarisation": {"along a": 1.42, "along b": 1.41, "along c": 1.43}, "birefringence_at_long_wavelengths": 0.015, "birefringence_at_589_nm": 0.016, "abbe_number": 82, "onset_of_direct_absorption_at_1_per_μm_eV": 7.82, "onset_above_band_gap_eV": 0.63, "onset_of_direct_absorption_at_10_per_μm_eV": 8.35, "direct_absorption_at_589_nm_per_μm": 0, "efficiency_of_an_ideal_solar_cell_0.5_μm_thick_by_direct_absorption_percent": 0.0}, "ground_state": {"method": "r²SCAN", "program": "dft", "energy_above_hull_meV_per_atom": 81, "magnetic_order": "none"}, "notes_on_the_results": {"notes": ["Every transition is moved up by 1.41 eV, which makes the least direct gap 7.58 eV, as in HSE06. The band gap in HSE06 is 7.19 eV, and without phonons nothing is absorbed between the two.", "The transition across r²SCAN's least direct gap, at Γ, is forbidden or nearly so: its Kane energy 2|p|²/m is under 0.01 eV. The first transition at that point whose mean Kane energy is 1 eV or more lies 0.56 eV higher.", "Some polarisation reaches 1 per μm at 7.77 eV, and at 8.04 eV all of them do, a spread of 0.28 eV. By axis, it is first reached at 7.77 eV along a, 7.78 eV along b and 8.04 eV along c.", "Up to 15 eV, the mean ε₂, smoothed by 0.1 eV, has peaks of 1.0 at 9.0 eV, 1.2 at 11.1 eV, 1.6 at 12.7 eV and 1.4 at 14.6 eV.", "The remaining notes are on the crystal's structure and ground state.", "Another structure of this formula, one from the Materials Project in space group P2_1/c, lies 60 meV per atom below the crystal."]}, "run_times": {"this_property": ["HSE06 single point with band energies (7 atoms, 45 k-points, bands at 6 k-points): 11 s on 16 vCPUs (AMD EPYC).", "r²SCAN single point with independent-particle optics (7 atoms, 135 k-points, 64 bands, k·p interpolation between the k-points): 30 s on 4 vCPUs (AMD EPYC).", "r²SCAN single point with independent-particle optics (7 atoms, 135 k-points, 1 k-point for the optics, 24 empty bands): 11 s on 4 vCPUs (AMD EPYC).", "Together these used 5.7 vCPU-minutes."]}}